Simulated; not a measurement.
{"formula": "LaCo2Zn2", "space_group": "C2/m", "property": "plasma frequency and Fermi velocity", "method": {"name": "r²SCAN", "program": "The DFT code and BoltzTraP2 26.3.1", "known_error": "In our tests on 28 metals, its plasma frequencies missed the measured ones by 13% in the median and were mostly too high, most of all in the magnets Fe and FeSn, at 1.7 and 2.6 times the measured."}, "notes": ["BoltzTraP2 interpolated the bands from 818 irreducible k-points. The sums over the Fermi surface are at 300 K, without spin–orbit coupling. The plasma frequency is Drude's, unscreened. All electrons are taken to have one mean free path λ, which isn't calculated. Correlations that make electrons heavier are left out.", "These are the figures of the magnetic order that is given, and can change much with that order.", "The remaining notes are on the crystal's structure and ground state.", "r²SCAN puts the magnetic metals Cr, Fe and Co too low in energy beside many of their compounds, so one that has been made can seem unstable, most of all where that element is among its competing phases.", "r²SCAN can give a metal moments that are too large, or that the real one lacks, and can choose the wrong order."], "values": {"plasma_frequency_eV": 2.87, "rms_fermi_velocity_1e5_m_per_s": 3.36, "resistivity_times_mean_free_path_1e-16_ohm_m2": 21.5, "lowest_plasma_frequency_eV": 2.29, "highest_plasma_frequency_eV": 3.28, "resistivity_times_mean_free_path_along_best_axis_1e-16_ohm_m2": 17.2, "resistivity_times_mean_free_path_along_worst_axis_1e-16_ohm_m2": 32.0}, "structure": {"cell": {"a": 10.088, "b": 3.981, "c": 4.737, "beta": 104.99}, "sites": [["La", "2a", 0, 0, 0], ["Co", "4i", 0.261, 0, 0.8951], ["Zn", "4i", 0.3292, 0, 0.4316]], "relaxed_in": "r²SCAN", "starting_structure": "a calculated one from the Alexandria database"}, "ground_state": {"method": "r²SCAN", "program": "dft", "energy_above_hull_meV_per_atom": 157, "magnetic_order": "antiferromagnetic"}, "notes_on_the_results": {"notes": ["The plasma frequency is 3.28 eV along b, 2.95 at 7° from c and 2.29 at 7° from the normal to the bc plane, with a root mean square of 2.87. On their own k-mesh, these sums have 0.51 states per eV and atom at the Fermi level.", "The resistivity times λ is 17.2 × 10⁻¹⁶ Ω m² along b, 19.9 at 8° from c and 32.0 at 8° from the normal to the bc plane, with a harmonic mean of 21.5."]}, "run_times": {"this_property": ["r²SCAN single point with band energies, 6 runs (10 atoms, 512 k-points, spin-polarised): from 26 s (bands at 127 k-points) to 54 s (bands at 320 k-points) on 16 vCPUs (AMD EPYC), summing to 3.8 min.", "BoltzTraP2, band interpolation and Boltzmann transport, 3 runs (10 atoms, 12 bands): from 4 s (127 irreducible k-points) to 6 s (818 irreducible k-points) on 4 vCPUs (AMD EPYC), summing to 15 s.", "Together these used 62 vCPU-minutes."]}}